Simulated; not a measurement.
{"formula": "YGeF7", "space_group": "P2_1/c", "property": "spin–orbit splittings at the band edges", "method": {"name": "r²SCAN with spin–orbit coupling", "program": "dft", "known_error": "In our tests on 11 semiconductors with no atom heavier than tellurium, r²SCAN's split-off energies were typically 5% under the measured ones (in Carrier and Wei, arXiv:cond-mat/0403409), while its gaps are usually too narrow, and its spin splittings have had only one test against measurement (Sakano et al., arXiv:1205.3005)."}, "notes": ["The bands, and so the gap, were made self-consistent with spin–orbit coupling, with no atom moved.", "The crystal has an inversion, which with time reversal keeps every level twofold, so no band's spins are split.", "The remaining notes are on the crystal's structure and ground state.", "The gap of a halide in r²SCAN is typically 25 to 35% too narrow, by our tests."], "caution": "The crystal's structure or ground state is in some doubt; see the notes after the results.", "values": {"r²SCAN_gap_without_the_coupling_eV": 7.24, "r²SCAN_gap_with_the_coupling_eV": 7.23, "valence_top_at": "Γ", "conduction_bottom_at": "Γ", "valence_spin_splitting_meV": 0, "valence_spin_splitting_coefficient_α_eV_Å": 0, "conduction_spin_splitting_meV": 0, "conduction_spin_splitting_coefficient_α_eV_Å": 0}, "structure": {"cell": {"a": 8.625, "b": 5.324, "c": 11.562, "beta": 118.06}, "sites": [["Y", "4e", 0.189, 0.2391, 0.2636], ["Ge", "4e", 0.2746, 0.7423, 0.0428], ["F", "4e", 0.0352, 0.606, 0.7258], ["F", "4e", 0.0394, 0.7383, 0.9526], ["F", "4e", 0.2612, 0.5531, 0.1678], ["F", "4e", 0.2724, 0.0182, 0.1315], ["F", "4e", 0.2827, 0.042, 0.4604], ["F", "4e", 0.2923, 0.5665, 0.4217], ["F", "4e", 0.4904, 0.2301, 0.3635]], "relaxed_in": "r²SCAN", "starting_structure": "a guess, made by putting other elements into another crystal's structure, and relaxing or resizing it with learned potentials"}, "ground_state": {"method": "r²SCAN", "program": "dft", "energy_above_hull_meV_per_atom": 0, "magnetic_order": "none"}, "notes_on_the_results": {"notes": ["Without the coupling, neither edge is a threefold level that lies clear of the other bands, so no split-off energy is given.", "The remaining notes are on the crystal's structure and ground state.", "Learned potentials relaxed some other structures of this formula and put them higher, and DFT didn't calculate them, so one may still be lower."]}, "run_times": {"this_property": ["r²SCAN+SOC single point with band energies (36 atoms, 24 k-points, with a search for the band edges over many further k-points): 28 s on 16 vCPUs (AMD EPYC)."]}}